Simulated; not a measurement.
{"case": "P in place of Si at the interface of TiSi(111) on Si(001)", "method": "The results below are calculated by density functional theory, and not measured. Each follows the name of its functional. The learned potential PET-MAD relaxed 304 starting structures. From its lowest and displacements of the best, r²SCAN in our DFT code (PAW, 500 eV, Gaussian smearing of 0.1 eV) relaxed 23 to 0.02 eV/Å on a shifted 3×2 k-mesh, and gave the listed sites' values on 6×4. The slab has a dipole correction. Its two ends are held, at the distance that PET-MAD's relaxation or else the clean cell gave, unless r²SCAN's stress across it was over 0.3 GPa and so reset that. HSE06, also in our DFT code, ran on the whole cell at r²SCAN's structures. Its value is its difference from r²SCAN on 3×2, added to r²SCAN's. Taking that on 2×1 instead moves the energies and shifts that are given by up to 0.02 eV. For 4 of HSE06's sites our DFT code warned that a state with a gap or unpaired electrons might lie lower, which wasn't pursued. Band edges are the bulk crystal's in the same functional, placed in the cell by the potential at its atoms. For the lower density, only each region's lowest site, and any undistorted rival of a distorted one, were relaxed again by r²SCAN in a wider cell, with spin where they had it and values on 2×3. The meshes leave a change of under about 0.03 eV between the densities unresolved. A site has spin only where a moment is given. Nothing has spin–orbit coupling.", "check_against_measurements": "This method failed its check against measurements: r²SCAN missed 14 segregation and partition energies at silicides and germanides by 0.46 eV (root mean square), against 0.28 eV for guessing zero, though nearly all of those rest on one study each and about half weren't at equilibrium. Its shifts at the lowest site missed 22 measured changes in the effective barrier, mostly at unknown densities of dopant, by 0.26 eV, against 0.29 eV for guessing no change, and had the right sign for only 11 of the 15 that were 0.1 eV or more. No measurement tested the segregation energy from the semiconductor's interior, which site is lowest, the barriers themselves, or any value in HSE06 or at the lower density.", "numerical_checks": "In 24 cases at contacts, r²SCAN single points in VASP came within 0.08 eV of our DFT code's for one segregation energy each and any shift, and a finer k-mesh moved those by up to 0.04 eV. A longer search found no lower site for that energy but for a form of Se in Si that only a dense sheet can take. A slab thinner by a fifth moved four dopants' energies at one contact by up to 0.07 eV from the semiconductor's interior and 0.13 eV from the metal's.", "limits": "This is one ordered interface at 0 K, with one dopant atom in each cell. It has no steps, dislocations, vacancies, clusters or second phases, which can dominate a real sample, and nothing tests whether so much of the dopant would dissolve.", "interface": "Calculated figures here are r²SCAN's, unless another method is named. TiSi (FeB type, space group Pnma, with a = 6.51, b = 3.63 and c = 4.99 Å before straining) is laid with its (111) face on Si(001), and its [1 0 −1] direction along the semiconductor's [1 0 0]. The semiconductor has r²SCAN's own lattice, and the contact is strained to fit it, by −0.3% along that direction and +1.3% across it, with a shear strain of 2.8%. This orientation was picked because it fits a small cell, and needn't be the one in which a real film grows. The Si ends in a plane of 6 Si, with 1 bond between those atoms. The next plane has 3 Si, and the one over it 4 Ti and 2 Si. The bonds from the semiconductor to the contact, up to 1.2 times the sum of the covalent radii, are 14 Si–Ti of 2.57 to 3.15 Å and 7 Si–Si of 2.34 to 2.54 Å. The slab has 29 Å of the semiconductor under 16 Å of the contact. The contact's far face is held on the strained crystal's sites, and is bare. Hydrogen closes every bond of the semiconductor's far face. The learned potential PET-MAD searched over where each crystal ends and how the two lie, with single atoms of Ti and Si added or removed, and r²SCAN relaxed 10 of its lowest structures. The lowest of those was taken. Short anneals with that potential then found no lower arrangement of the same atoms. The search may have missed a lower structure, and kept only abrupt ones, so any mixing or further reaction of the two crystals is left out. The structure wasn't compared with a measured one.", "definitions": "The segregation energy is that of the cell with P on the lowest site found at the interface, less that with it on the lowest found in one side's interior, both in place of Si. It is negative where the dopant prefers the interface, which reaches from about 3.9 Å under the boundary to 3.5 Å over it. The boundary is the height at which Si, below, meets TiSi. The energies in sites count from that lowest site at the interface. Every cell is neutral and has one dopant, so in an interior too the dopants form a sheet. Its carriers can pass to the other side, 1 to 2 nm away, so that reference isn't a bulk crystal's at a set Fermi level. The shift is the doped cell's barrier for electrons less the clean cell's, from the electrostatic potential at the deep atoms of each side, so that it includes any band bending in the first 1 to 2 nm. The barrier for holes changes by as much the other way. A barrier lies between the Fermi level and a band edge of bulk Si, and is negative where the Fermi level is in that band. P was also tried in place of Ti or as an interstitial, with DFT only where the potential put that near the lowest. Sites that replace different atoms are compared at the chemical potentials that the crystals Si and TiSi set.", "warnings": ["Some of these results are doubtful; see the notes after them."], "dopant_density_in_1e14_per_cm2": 1.12, "segregation_energy_eV": {"from the interior of Si": {"r2SCAN": -1.21, "HSE06": -1.27}, "from the interior of TiSi": {"r2SCAN": -0.36, "HSE06": -0.36}}, "electron_barrier_shift_eV": {"r2SCAN": -0.01, "HSE06": -0.02}, "lowest_site_at_the_interface": {"relaxed_in": "r2SCAN", "place": "the second atomic layer of TiSi", "sort": "in place of Si", "height_over_the_boundary_A": 1.5, "neighbours": "1 Si at 2.29 Å and 5 Ti at 2.47 to 2.75 Å", "replaces_atom": 165}, "partition_energy_eV": {"inside TiSi less inside Si": {"r2SCAN": -0.85, "HSE06": -0.91}}, "barriers_eV": {"r2SCAN": {"clean": {"for electrons": 0.38, "for holes": 0.4}, "doped": {"for electrons": 0.37, "for holes": 0.41}}, "HSE06": {"clean": {"for electrons": 0.52, "for holes": 0.63}, "doped": {"for electrons": 0.5, "for holes": 0.65}}}, "at_a_lower_density_in_r2SCAN": {"dopant_density_in_1e14_per_cm2": 0.56, "segregation_energy_eV": {"from the interior of Si": -1.16, "from the interior of TiSi": -0.36}, "electron_barrier_shift_eV": 0.0, "neighbours_at_the_interface": "1 Si at 2.29 Å and 5 Ti at 2.46 to 2.75 Å"}, "sites": [{"relaxed_in": "r2SCAN", "place": "the interior of Si", "sort": "in place of Si", "height_over_the_boundary_A": -14.1, "neighbours": "4 Si at 2.34 to 2.36 Å", "replaces_atom": 72, "counts_as_the_interface": false, "energy_eV": {"r2SCAN": 1.21, "HSE06": 1.27}, "raises_the_upper_ends_levels_against_the_lowers_by_eV": {"r2SCAN": 0.47}}, {"relaxed_in": "r2SCAN", "place": "the seventh atomic layer of Si", "sort": "in place of Si", "height_over_the_boundary_A": -8.7, "neighbours": "4 Si at 2.34 to 2.36 Å", "replaces_atom": 100, "counts_as_the_interface": false, "energy_eV": {"r2SCAN": 1.08}, "raises_the_upper_ends_levels_against_the_lowers_by_eV": {"r2SCAN": 0.43}}, {"relaxed_in": "r2SCAN", "place": "the third atomic layer of Si", "sort": "in place of Si", "height_over_the_boundary_A": -3.4, "neighbours": "4 Si at 2.28 to 2.34 Å", "replaces_atom": 142, "counts_as_the_interface": true, "energy_eV": {"r2SCAN": 0.51, "HSE06": 0.49}, "electron_barrier_shift_eV": {"r2SCAN": -0.3, "HSE06": -0.36}}, {"relaxed_in": "r2SCAN", "place": "the first atomic layer of Si", "sort": "in place of Si", "height_over_the_boundary_A": -0.7, "neighbours": "2 Si at 2.30 Å and 2 Ti at 2.46 to 2.72 Å", "replaces_atom": 138, "counts_as_the_interface": true, "energy_eV": {"r2SCAN": 0.5}, "electron_barrier_shift_eV": {"r2SCAN": -0.09}}, {"relaxed_in": "r2SCAN", "place": "the first atomic layer of TiSi", "sort": "in place of Si", "height_over_the_boundary_A": 0.3, "neighbours": "2 Si at 2.31 to 2.34 Å and 3 Ti at 2.41 to 2.57 Å", "replaces_atom": 145, "counts_as_the_interface": true, "energy_eV": {"r2SCAN": 0.17}, "electron_barrier_shift_eV": {"r2SCAN": -0.05}}, {"relaxed_in": "r2SCAN", "place": "the second atomic layer of TiSi", "sort": "in place of Si", "height_over_the_boundary_A": 1.2, "neighbours": "2 Si at 2.36 to 2.56 Å and 5 Ti at 2.56 to 2.72 Å", "replaces_atom": 151, "counts_as_the_interface": true, "energy_eV": {"r2SCAN": 0.3}, "electron_barrier_shift_eV": {"r2SCAN": -0.02}}, {"relaxed_in": "r2SCAN", "place": "the second atomic layer of TiSi", "sort": "in place of Si", "height_over_the_boundary_A": 1.5, "neighbours": "1 Si at 2.29 Å and 5 Ti at 2.47 to 2.75 Å", "replaces_atom": 165, "counts_as_the_interface": true, "energy_eV": {"r2SCAN": 0.0, "HSE06": 0.0}, "electron_barrier_shift_eV": {"r2SCAN": -0.01, "HSE06": -0.02}}, {"relaxed_in": "r2SCAN", "place": "the fourth atomic layer of TiSi", "sort": "in place of Si", "height_over_the_boundary_A": 2.9, "neighbours": "2 Si at 2.39 to 2.47 Å and 7 Ti at 2.48 to 2.74 Å", "replaces_atom": 150, "counts_as_the_interface": true, "energy_eV": {"r2SCAN": 0.26}, "electron_barrier_shift_eV": {"r2SCAN": -0.02}}, {"relaxed_in": "r2SCAN", "place": "the interior of TiSi", "sort": "in place of Si", "height_over_the_boundary_A": 7.5, "neighbours": "2 Si at 2.39 to 2.43 Å and 7 Ti at 2.49 to 2.70 Å", "replaces_atom": 218, "counts_as_the_interface": false, "energy_eV": {"r2SCAN": 0.38}}, {"relaxed_in": "r2SCAN", "place": "the interior of TiSi", "sort": "in place of Si", "height_over_the_boundary_A": 8.2, "neighbours": "2 Si at 2.42 to 2.43 Å and 7 Ti at 2.50 to 2.77 Å", "replaces_atom": 181, "counts_as_the_interface": false, "energy_eV": {"r2SCAN": 0.36, "HSE06": 0.36}}], "change_in_an_electrons_potential_energy": {"about": "In r²SCAN, with the dopant on that lowest site: the median over the other atoms in slices of 4 Å, against the deep atoms of Si.", "height_over_the_boundary_A": [-29, -26, -22, -18, -14, -10, -6, -2, 2, 6, 10, 14, 16], "eV": [0.0, 0.0, 0.0, 0.0, 0.0, 0.0, 0.0, 0.0, -0.03, 0.0, 0.01, 0.01, 0.01]}, "structures": {"about": "Cartesian positions in Å, both relaxed in r²SCAN. The doped one has the lowest site at the interface, and began from PET-MAD's relaxed structure. Atoms count from 1.", "cell": [[-7.6993, 0.0, 0.0], [-3.8496, -11.5489, 0.0], [0.0, 0.0, 59.9851]], "boundary_z": 36.85, "held_atoms": [1, 2, 9, 10, 17, 18, 25, 26, 33, 34, 41, 42, 49, 50, 51, 52, 53, 54, 55, 56, 57, 58, 59, 60, 201, 202, 203, 204, 205, 206, 208, 209, 235, 236, 237, 238, 239, 240, 242, 243], "clean": ["Si -3.858 -9.931 7.873", "Si -5.783 -1.884 9.159", "Si -9.633 -11.512 10.518", "Si -3.859 -3.852 11.878", "Si -3.859 -1.927 13.238", "Si -1.934 -5.774 14.599", "Si -1.934 -3.849 15.960", "Si -7.708 -7.699 17.322", "Si -3.858 -6.081 7.873", "Si -9.633 -9.583 9.159", "Si -9.633 -7.663 10.518", "Si -3.859 -0.001 11.878", "Si -7.708 -9.625 13.238", "Si -1.934 -1.924 14.599", "Si -5.784 -11.548 15.958", "Si -7.708 -3.849 17.321", "Si -7.708 -9.932 7.874", "Si -1.934 -1.884 9.160", "Si -5.783 -11.512 10.518", "Si -7.708 -3.851 11.878", "Si -7.708 -1.927 13.238", "Si -5.784 -5.774 14.599", "Si -5.784 -3.849 15.959", "Si -3.859 -7.699 17.322", "Si -7.708 -6.081 7.873", "Si -5.783 -9.584 9.159", "Si -5.783 -7.663 10.518", "Si -0.009 -0.001 11.878", "Si -3.859 -9.625 13.238", "Si -5.783 -1.924 14.598", "Si -9.633 -11.548 15.958", "Si -3.859 -3.849 17.321", "Si -7.708 -2.232 7.874", "Si -5.783 -5.734 9.159", "Si -5.783 -3.814 10.518", "Si -3.859 -7.701 11.877", "Si -3.859 -5.776 13.238", "Si -9.633 -9.622 14.599", "Si -9.633 -7.698 15.961", "Si -7.709 -11.548 17.319", "Si -3.858 -2.232 7.874", "Si -1.933 -5.734 9.159", "Si -1.934 -3.813 10.518", "Si -7.708 -7.701 11.877", "Si -7.708 -5.776 13.238", "Si -5.784 -9.622 14.599", "Si -5.784 -7.698 15.960", "Si -3.859 -11.548 17.318", "H -3.858 -11.405 7.670", "H -3.859 -9.365 6.500", "H -3.858 -5.515 6.500", "H -3.858 -7.554 7.671", "H -7.708 -9.365 6.501", "H -7.708 -11.405 7.671", "H -7.708 -7.554 7.670", "H -7.708 -5.514 6.500", "H -7.708 -3.705 7.672", "H -7.708 -1.666 6.501", "H -3.858 -1.666 6.501", "H -3.858 -3.705 7.672", "Si -7.708 -5.774 18.683", "Si -5.784 -9.627 20.043", "Si -5.783 -7.702 21.402", "Si -0.009 -0.003 22.768", "Si -3.858 -9.627 24.128", "Si -5.785 -1.927 25.503", "Si -5.781 -0.001 26.867", "Si -3.852 -3.879 28.206", "Si -7.708 -1.923 18.679", "Si -5.783 -5.774 20.045", "Si -5.784 -3.845 21.402", "Si -3.859 -7.702 22.764", "Si -3.860 -5.769 24.112", "Si -9.632 -9.630 25.491", "Si -9.638 -7.693 26.830", "Si -7.702 -11.546 28.231", "Si -3.859 -5.773 18.683", "Si -9.634 -9.626 20.043", "Si -9.633 -7.701 21.402", "Si -3.860 -0.003 22.767", "Si -7.709 -9.627 24.127", "Si -1.935 -1.923 25.498", "Si -5.781 -11.544 26.862", "Si -7.721 -3.861 28.213", "Si -3.859 -1.923 18.679", "Si -1.934 -5.773 20.044", "Si -1.934 -3.844 21.401", "Si -7.708 -7.703 22.762", "Si -7.708 -5.773 24.112", "Si -5.784 -9.626 25.488", "Si -5.784 -7.685 26.825", "Si -3.857 -11.543 28.232", "Si -7.709 -9.625 18.682", "Si -1.934 -1.922 20.039", "Si -1.934 -0.002 21.406", "Si -7.709 -3.843 22.763", "Si -7.708 -1.925 24.136", "Si -5.784 -5.766 25.470", "Si -5.787 -3.861 26.856", "Si -3.865 -7.692 28.187", "Si -3.859 -9.625 18.681", "Si -5.784 -1.923 20.040", "Si -5.785 -0.001 21.405", "Si -3.859 -3.842 22.761", "Si -3.861 -1.923 24.135", "Si -1.934 -5.775 25.467", "Si -1.935 -3.863 26.839", "Si -7.708 -7.675 28.177", "Si -3.834 -1.960 29.558", "Si -1.946 -5.809 30.969", "Si -1.917 -3.900 32.336", "Si -7.688 -7.703 33.789", "Si -7.536 -5.810 35.227", "Si -4.627 -9.305 37.504", "Si -7.704 -9.576 29.544", "Si -1.930 -1.958 30.955", "Si -5.820 -11.521 32.233", "Si -7.665 -3.937 33.686", "Si -7.725 -1.875 34.763", "Si -5.546 -5.709 36.749", "Si -7.713 -1.939 29.573", "Si -5.799 -5.791 30.933", "Si -5.770 -3.879 32.291", "Si -3.909 -7.658 33.743", "Si -3.757 -5.735 35.166", "Si -9.731 -9.607 36.410", "Si -3.865 -9.591 29.568", "Si -5.763 -1.968 30.894", "Si -9.607 -11.525 32.125", "Si -3.862 -3.886 33.678", "Si -3.902 -1.893 34.922", "Si -1.785 -5.181 36.422", "Si -3.862 -5.800 29.585", "Si -9.621 -9.547 30.902", "Si -9.637 -7.700 32.403", "Si -7.779 -11.535 33.571", "Si -7.758 -9.695 35.081", "Si -1.911 -1.661 36.153", "Si -7.728 -5.784 29.582", "Si -5.798 -9.578 30.922", "Si -5.808 -7.680 32.344", "Si -11.512 -11.526 33.430", "Si -3.900 -9.708 34.920", "Si -5.879 -1.820 36.225", "Si -10.914 -11.506 37.156", "Ti -4.500 -7.218 38.788", "Ti -10.299 -9.972 39.094", "Ti -1.637 -0.213 38.438", "Ti -7.243 -9.142 38.001", "Si -5.168 -9.632 39.776", "Si -9.566 -7.716 37.968", "Si -8.085 -11.374 38.860", "Ti -6.217 -5.627 41.394", "Ti -4.461 -8.285 41.789", "Ti -7.342 -10.124 41.067", "Ti -9.154 -7.418 40.612", "Si -3.677 -6.067 40.881", "Si -6.653 -7.752 40.055", "Si -9.891 -9.631 41.631", "Ti -6.252 -1.584 38.875", "Ti -4.589 -4.208 39.148", "Ti -7.573 -6.041 38.372", "Ti -1.547 -3.304 38.162", "Si -7.106 -3.908 39.760", "Si -3.768 -2.017 38.203", "Si -6.699 -3.687 37.422", "Si -2.442 -5.573 38.844", "Ti -4.274 -11.388 41.417", "Ti -6.360 -2.520 41.804", "Ti -1.608 -4.359 41.050", "Ti -3.332 -1.653 40.736", "Si -5.553 -0.270 40.892", "Si -0.796 -1.966 40.119", "Si -4.127 -3.877 41.646", "Si -5.817 -10.706 36.060", "Si -7.009 -7.982 42.409", "Ti -8.041 -3.951 44.092", "Ti -6.277 -6.632 44.466", "Ti -9.178 -8.443 43.778", "Ti -3.259 -5.760 43.397", "Si -8.807 -6.306 45.092", "Si -5.502 -4.405 43.543", "Si -8.435 -6.089 42.733", "Si -4.030 -7.981 44.320", "Ti -2.165 -2.271 46.767", "Ti -8.088 -4.965 47.145", "Ti -3.293 -6.780 46.456", "Ti -5.072 -4.099 46.066", "Si -2.927 -4.641 47.770", "Si -7.316 -2.735 46.230", "Si -2.535 -4.412 45.436", "Si -5.842 -6.319 47.005", "Ti -3.985 -0.604 49.421", "Ti -2.210 -3.310 49.804", "Ti -5.107 -5.107 49.157", "Ti -6.876 -2.434 48.763", "Si -4.719 -2.963 50.497", "Si -1.430 -1.076 48.913", "Si -4.356 -2.752 48.125", "Si -7.660 -4.658 49.681", "Ti -9.635 -10.484 52.133", "Ti -4.007 -1.614 52.528", "Ti -6.910 -3.435 51.829", "Ti -0.989 -0.756 51.433", "Si -6.541 -1.296 53.156", "Si -7.087 -10.945 51.591", "Si -6.147 -1.068 50.814", "Si -1.759 -2.974 52.371", "Si -4.125 -10.956 53.485", "Si -1.207 -2.220 42.437", "Ti -6.129 -9.712 44.083", "Ti -0.489 -0.851 44.480", "Ti -3.399 -2.672 43.774", "Ti -9.024 -11.529 43.401", "Si -3.029 -0.530 45.101", "Si -3.569 -10.170 43.543", "Si -2.627 -0.305 42.766", "Si -5.946 -2.209 44.328", "Ti -7.948 -8.043 46.763", "Ti -6.158 -10.738 47.150", "Ti -5.216 -1.004 46.460", "Ti -10.848 -9.870 46.065", "Si -8.703 -10.412 47.772", "Si -5.394 -8.511 46.228", "Si -8.310 -10.184 45.439", "Si -7.762 -0.543 47.011", "Ti -9.760 -6.379 49.422", "Ti -7.983 -9.082 49.804", "Ti -10.882 -10.882 49.160", "Ti -4.953 -8.207 48.763", "Si -10.494 -8.737 50.497", "Si -7.205 -6.851 48.911", "Si -10.134 -8.525 48.124", "Si -5.734 -10.431 49.683", "Ti -3.860 -4.710 52.133", "Ti -9.781 -7.388 52.528", "Ti -4.986 -9.209 51.829", "Ti -6.764 -6.531 51.433", "Si -4.616 -7.071 53.156", "Si -9.012 -5.170 51.591", "Si -4.222 -6.841 50.812", "Si -7.533 -8.748 52.371", "Si -6.050 -5.181 53.485"], "doped": ["Si -3.858 -9.931 7.835", "Si -5.783 -1.884 9.121", "Si -9.633 -11.512 10.480", "Si -3.858 -3.852 11.841", "Si -3.858 -1.928 13.201", "Si -1.933 -5.775 14.564", "Si -1.933 -3.851 15.925", "Si -7.708 -7.702 17.288", "Si -3.858 -6.081 7.835", "Si -9.633 -9.583 9.120", "Si -9.632 -7.663 10.480", "Si -3.858 -0.002 11.841", "Si -7.708 -9.626 13.201", "Si -1.933 -1.926 14.563", "Si -5.783 -11.549 15.923", "Si -7.708 -3.852 17.287", "Si -7.708 -9.932 7.835", "Si -1.934 -1.884 9.121", "Si -5.783 -11.512 10.481", "Si -7.708 -3.852 11.841", "Si -7.708 -1.928 13.201", "Si -5.783 -5.775 14.564", "Si -5.783 -3.851 15.925", "Si -3.858 -7.701 17.288", "Si -7.708 -6.081 7.834", "Si -5.783 -9.583 9.121", "Si -5.783 -7.663 10.480", "Si -0.008 -0.002 11.841", "Si -3.858 -9.626 13.201", "Si -5.783 -1.926 14.563", "Si -9.632 -11.549 15.923", "Si -3.858 -3.852 17.287", "Si -7.708 -2.232 7.836", "Si -5.783 -5.734 9.120", "Si -5.783 -3.814 10.480", "Si -3.858 -7.701 11.840", "Si -3.858 -5.777 13.202", "Si -9.632 -9.624 14.563", "Si -9.633 -7.700 15.926", "Si -7.708 -11.550 17.285", "Si -3.858 -2.232 7.835", "Si -1.933 -5.733 9.120", "Si -1.933 -3.813 10.481", "Si -7.708 -7.701 11.840", "Si -7.708 -5.777 13.202", "Si -5.783 -9.624 14.563", "Si -5.783 -7.700 15.926", "Si -3.858 -11.550 17.284", "H -3.858 -11.404 7.632", "H -3.859 -9.365 6.462", "H -3.858 -5.515 6.462", "H -3.858 -7.554 7.632", "H -7.708 -9.365 6.462", "H -7.708 -11.405 7.632", "H -7.708 -7.554 7.631", "H -7.708 -5.514 6.462", "H -7.708 -3.705 7.634", "H -7.708 -1.666 6.463", "H -3.858 -1.666 6.462", "H -3.858 -3.705 7.633", "Si -7.707 -5.776 18.650", "Si -5.782 -9.631 20.010", "Si -5.782 -7.706 21.370", "Si -0.008 -0.008 22.737", "Si -3.857 -9.632 24.097", "Si -5.784 -1.933 25.475", "Si -5.780 -0.006 26.839", "Si -3.850 -3.887 28.178", "Si -7.708 -1.926 18.645", "Si -5.783 -5.777 20.012", "Si -5.783 -3.849 21.370", "Si -3.858 -7.707 22.732", "Si -3.858 -5.774 24.081", "Si -9.631 -9.637 25.461", "Si -9.636 -7.700 26.801", "Si -7.701 -11.553 28.203", "Si -3.858 -5.776 18.649", "Si -9.633 -9.629 20.010", "Si -9.632 -7.704 21.370", "Si -3.859 -0.008 22.736", "Si -7.708 -9.633 24.096", "Si -1.934 -1.929 25.469", "Si -5.779 -11.549 26.834", "Si -7.720 -3.868 28.186", "Si -3.858 -1.926 18.646", "Si -1.933 -5.776 20.012", "Si -1.933 -3.848 21.369", "Si -7.707 -7.708 22.731", "Si -7.707 -5.778 24.082", "Si -5.783 -9.632 25.457", "Si -5.782 -7.692 26.795", "Si -3.857 -11.549 28.206", "Si -7.708 -9.628 18.649", "Si -1.933 -1.926 20.007", "Si -1.933 -0.006 21.374", "Si -7.708 -3.848 22.732", "Si -7.708 -1.930 24.106", "Si -5.782 -5.772 25.440", "Si -5.787 -3.867 26.828", "Si -3.863 -7.701 28.158", "Si -3.858 -9.628 18.648", "Si -5.783 -1.926 20.007", "Si -5.784 -0.005 21.373", "Si -3.858 -3.846 22.730", "Si -3.860 -1.928 24.106", "Si -1.933 -5.781 25.437", "Si -1.934 -3.870 26.811", "Si -7.706 -7.681 28.148", "Si -3.833 -1.966 29.530", "Si -1.947 -5.819 30.941", "Si -1.922 -3.910 32.307", "Si -7.690 -7.711 33.769", "Si -7.545 -5.812 35.207", "Si -4.633 -9.318 37.491", "Si -7.702 -9.581 29.516", "Si -1.930 -1.965 30.929", "Si -5.817 -11.528 32.211", "Si -7.665 -3.955 33.647", "Si -7.711 -1.884 34.701", "Si -5.554 -5.711 36.736", "Si -7.712 -1.946 29.547", "Si -5.796 -5.802 30.905", "Si -5.765 -3.890 32.262", "Si -3.912 -7.662 33.724", "Si -3.764 -5.737 35.148", "Si -9.730 -9.612 36.394", "Si -3.864 -9.598 29.544", "Si -5.761 -1.975 30.867", "Si -9.594 -11.530 32.096", "Si -3.863 -3.888 33.657", "Si -3.885 -1.904 34.918", "Si -1.795 -5.173 36.407", "Si -3.862 -5.811 29.555", "Si -9.617 -9.552 30.875", "Si -9.639 -7.706 32.380", "Si -7.774 -11.549 33.556", "Si -7.754 -9.705 35.061", "Si -1.862 -1.664 36.099", "Si -7.727 -5.791 29.555", "Si -5.798 -9.585 30.899", "Si -5.810 -7.687 32.322", "Si -11.499 -11.521 33.394", "Si -3.893 -9.713 34.898", "Si -5.897 -1.834 36.170", "Si -10.899 -11.522 37.138", "Ti -4.501 -7.224 38.776", "Ti -10.295 -9.983 39.078", "Ti -1.643 -0.251 38.418", "Ti -7.251 -9.160 37.987", "Si -5.168 -9.650 39.761", "Si -9.570 -7.715 37.952", "Si -8.086 -11.368 38.863", "Ti -6.215 -5.630 41.379", "Ti -4.462 -8.288 41.773", "Ti -7.338 -10.135 41.063", "Ti -9.153 -7.415 40.598", "Si -3.677 -6.068 40.869", "Si -6.652 -7.764 40.041", "Si -9.890 -9.629 41.621", "Ti -6.229 -1.595 38.863", "Ti -4.582 -4.185 39.143", "Ti -7.575 -6.042 38.365", "Ti -1.582 -3.273 38.146", "Si -7.104 -3.911 39.744", "P -3.771 -1.997 38.348", "Si -6.715 -3.686 37.399", "Si -2.444 -5.567 38.830", "Ti -4.274 -11.393 41.411", "Ti -6.360 -2.528 41.794", "Ti -1.598 -4.360 41.049", "Ti -3.330 -1.656 40.753", "Si -5.558 -0.269 40.893", "Si -0.780 -1.975 40.124", "Si -4.124 -3.881 41.643", "Si -5.809 -10.717 36.036", "Si -7.006 -7.985 42.398", "Ti -8.041 -3.955 44.086", "Ti -6.276 -6.634 44.460", "Ti -9.176 -8.445 43.771", "Ti -3.257 -5.763 43.388", "Si -8.806 -6.309 45.087", "Si -5.502 -4.409 43.537", "Si -8.431 -6.094 42.727", "Si -4.029 -7.982 44.311", "Ti -2.163 -2.273 46.764", "Ti -8.089 -4.967 47.142", "Ti -3.293 -6.781 46.452", "Ti -5.072 -4.101 46.060", "Si -2.928 -4.643 47.767", "Si -7.314 -2.737 46.227", "Si -2.534 -4.415 45.432", "Si -5.842 -6.319 47.002", "Ti -3.985 -0.605 49.420", "Ti -2.212 -3.311 49.802", "Ti -5.108 -5.108 49.155", "Ti -6.875 -2.435 48.761", "Si -4.720 -2.964 50.496", "Si -1.429 -1.077 48.912", "Si -4.355 -2.754 48.123", "Si -7.660 -4.658 49.680", "Ti -9.635 -10.484 52.133", "Ti -4.007 -1.614 52.528", "Ti -6.910 -3.435 51.829", "Ti -0.989 -0.756 51.433", "Si -6.541 -1.296 53.156", "Si -7.087 -10.945 51.591", "Si -6.146 -1.068 50.813", "Si -1.759 -2.974 52.371", "Si -4.125 -10.956 53.485", "Si -1.205 -2.222 42.440", "Ti -6.128 -9.710 44.078", "Ti -0.483 -0.852 44.478", "Ti -3.401 -2.673 43.771", "Ti -9.022 -11.530 43.398", "Si -3.027 -0.531 45.104", "Si -3.567 -10.170 43.535", "Si -2.619 -0.301 42.776", "Si -5.946 -2.212 44.322", "Ti -7.946 -8.045 46.758", "Ti -6.156 -10.738 47.149", "Ti -5.216 -1.005 46.457", "Ti -10.848 -9.870 46.059", "Si -8.702 -10.413 47.770", "Si -5.392 -8.511 46.224", "Si -8.309 -10.184 45.436", "Si -7.761 -0.544 47.009", "Ti -9.760 -6.380 49.420", "Ti -7.983 -9.084 49.803", "Ti -10.882 -10.882 49.159", "Ti -4.953 -8.208 48.760", "Si -10.494 -8.737 50.496", "Si -7.205 -6.853 48.909", "Si -10.134 -8.527 48.122", "Si -5.733 -10.432 49.682", "Ti -3.860 -4.710 52.133", "Ti -9.781 -7.388 52.528", "Ti -4.986 -9.209 51.829", "Ti -6.764 -6.531 51.433", "Si -4.616 -7.071 53.156", "Si -9.012 -5.170 51.591", "Si -4.223 -6.842 50.812", "Si -7.533 -8.748 52.371", "Si -6.050 -5.181 53.485"]}, "notes_on_the_results": {"warnings": ["In r²SCAN a site about halfway to the interior of Si differs from the like site there by −0.13 eV, so that reference depends on its depth or its neighbours."]}, "run_times": ["r²SCAN relaxation in our DFT code, 24 runs (243 to 244 atoms): 353 to 804 s each on 16 vCPUs (AMD EPYC).", "search of the dopant's sites with the learned potential PET-MAD (243 atoms): 1,423 s on 16 vCPUs (AMD EPYC).", "r²SCAN single point in our DFT code, 15 runs (2 to 243 atoms): 3 to 570 s each on 16 vCPUs (AMD EPYC).", "r²SCAN single point in our DFT code, 15 runs (243 to 486 atoms): 267 to 872 s each on 32 vCPUs (AMD EPYC).", "HSE06 single point in our DFT code, 5 runs (243 atoms): 233 to 688 s each on 60 vCPUs (AMD EPYC, Intel Xeon).", "HSE06 single point in our DFT code, 5 runs (243 atoms): 135 to 235 s each on 32 vCPUs (AMD EPYC).", "r²SCAN relaxation in our DFT code, 4 runs (486 atoms): 579 to 780 s each on 32 vCPUs (AMD EPYC).", "r²SCAN band edges of a bulk crystal in our DFT code, 2 runs (2 atoms): 5 s each on 16 vCPUs (AMD EPYC).", "HSE06 band edges of a bulk crystal in our DFT code (2 atoms): 7 s on 16 vCPUs (AMD EPYC)."]}